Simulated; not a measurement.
{"formula": "AlN", "space_group": "P4_2/mnm", "property": "surface energy and band edges", "of": {"face": "(1 1 0)", "termination": "half a plane of Al2N2, with AlN at 1.35 Å beneath it as cut"}, "method": {"name": "r²SCAN on a slab, with HSE06 for the band edges that are marked so", "program": "dft", "known_error": "In our tests on ten faces, ionisation energies were on average 0.4 eV off in HSE06 and 0.8 in r²SCAN, and up to 1.1 and 1.7 too low (MgO), and seven faces' affinities 0.3 and 0.4 eV off on average, and up to 0.9 and 1.2; the surface energy is untested."}, "notes": ["The band edges are the crystal's own, and leave out the face's states in the gap.", "The cut leaves half of one plane on each side, and a face that ends in a whole plane can have very different values.", "The cut breaks 17.3 Al–N (1.91 Å) bonds per nm², for the two new faces together.", "The slab is bare and stoichiometric. A learned potential (PET-OMat) chose its cut and starting positions, from which r²SCAN relaxed it, with its middle held. A reconstruction may have been missed.", "The remaining notes are on the crystal's structure and ground state.", "The gap in r²SCAN is typically 20 to 30% too narrow, by our tests."], "caution": "The crystal's structure or ground state is in some doubt; see the notes after the results.", "values": {"surface_energy_J_per_m2": 2.51, "ionisation_energy_eV": 6.14, "electron_affinity_eV": 1.66, "ionisation_energy_hse06_eV": 6.65, "electron_affinity_hse06_eV": 1.45, "gap_at_face_eV": 3.13, "filled_surface_states_above_valence_top_eV": 0.56, "empty_surface_states_below_conduction_bottom_eV": 0.8, "tensile_surface_stress_averaged_over_directions_N_per_m": -1.1, "outer_atoms_move_out_from_slab_middle_A": {"N": -0.1, "Al": -0.31}}, "measured": ["Measured on AlN (wurtzite, P63mc): electron affinity 1.9 eV (298 K).", "Measured on AlN (P63mc): electron affinity 1.9 eV.", "Measured on AlN (P63mc): ionisation energy 9.5 eV (air-exposed epitaxial film, unchanged after sputter and anneal, synchrotron ARUPS)."], "structure": {"cell": {"a": 5.286, "c": 3.1}, "sites": [["Al", "4f", 0.1768, 0.1768, 0], ["N", "4g", 0.1848, 0.8152, 0]], "relaxed_in": "r²SCAN", "starting_structure": "a calculated one from the Open Quantum Materials Database", "slab": {"atoms": 40, "thickness_A": 18.7, "surface_cell": {"a": 3.1, "b": 7.47, "gamma": 90.0}}}, "ground_state": {"method": "r²SCAN", "program": "dft", "energy_above_hull_meV_per_atom": 33, "magnetic_order": "none"}, "notes_on_the_results": {"notes": ["The remaining notes are on the crystal's structure and ground state.", "The crystal lies 33 meV per atom above another structure of this formula, a measured one (COD 9008860) in space group P6_3mc."]}, "run_times": {"this_property": ["The learned potential PET-OMat, first guess at the structure, which DFT may not use (8 atoms): 6 s on 4 vCPUs (AMD EPYC).", "The learned potential PET-OMat, screening and relaxations of candidate slabs, 3 runs (at most 128 atoms): from 51 s (1 face) to 6.6 min (12 faces) on 16 vCPUs (AMD EPYC), summing to 9.6 min.", "r²SCAN relaxation in a fixed cell, 6 runs (cell with vacuum): from 8 s (32 atoms, 16 k-points, 4 steps) to 20 s (32 atoms, 24 k-points, 4 steps) on 16 vCPUs (Intel Xeon), summing to 83 s.", "r²SCAN single point, 11 runs: from 4 s (8 atoms, 140 k-points) to 80 s (48 atoms, 16 k-points, cell with vacuum) on 4 vCPUs (Intel Xeon), summing to 5.3 min.", "r²SCAN single point (40 atoms, 21 k-points, cell with vacuum): 7 s on 16 vCPUs (Intel Xeon).", "r²SCAN single point with band energies, 3 runs (cell with vacuum): from 15 s (32 atoms, 28 k-points, bands at 37 k-points) to 27 s (48 atoms, 16 k-points, bands at 17 k-points) on 16 vCPUs (Intel Xeon), summing to 69 s.", "r²SCAN single point with band energies, 2 runs (8 atoms, bands at 1 k-point): 6 s (54 k-points) and 7 s (108 k-points) on 4 vCPUs (Intel Xeon).", "HSE06 single point with band energies (8 atoms, 54 k-points, bands at 1 k-point): 7 s on 16 vCPUs (AMD EPYC).", "HSE06 single point, 3 runs (cell with vacuum): from 14 s (24 atoms, 8 k-points) to 29 s (24 atoms, 12 k-points) on 16 vCPUs (Intel Xeon), summing to 59 s.", "Together these used 3.9 vCPU-hours.", "These runs were for 3 cuts of its faces together."]}}